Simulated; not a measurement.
{"series": "Responses to fields and strains: Hf0.5Zr0.5O2 with n La on cation sites, n Gd on cation sites and n anion vacancies, in a cell of 32 formula units, stress-free", "what_changes": "the number n", "about": "These values are gathered from the members' own records, and the series may have further members that aren't given here. A pair of members is compared in the methods that have both. The methods disagree on it if two put it in opposite orders, each by more than any stated margin, and it's otherwise too close to tell if one is within that margin. Signs are counted likewise. A percentage is null where the mean size is within the margin. Agreement between methods doesn't show that they're right.", "quantities": [{"quantity": "the polar phase's mean static permittivity", "methods_and_checks": ["DFT, for one domain at 0 K, from structures that the learned potential PET-MAD proposed. Each functional has its own relaxations. Against measurements, the static permittivity of stress-free cells in r²SCAN+rVV10 had errors of −31 to +145% (8 values) in HfO2 and its alloys and −11 to +27% (6 values) in ZrO2 and its alloys."], "members": [{"member": "n = 0 (Hf16Zr16O64)", "r²SCAN+rVV10": 22.9, "r²SCAN": 23.6, "PBEsol": 24.2, "LDA": 22.7, "HSE06": 22.7}, {"member": "n = 1 (Hf15Zr15LaGdO63)", "r²SCAN+rVV10": 23.4, "r²SCAN": 24.2, "PBEsol": 24.8, "LDA": 23.3, "HSE06": 23.4}, {"member": "n = 2 (Hf14Zr14La2Gd2O62)", "r²SCAN+rVV10": 24.2, "r²SCAN": 25.1, "PBEsol": 25.8, "LDA": 24.6, "HSE06": 24.4}], "agreement": {"margin": 0.2, "all methods": {"on_each_member's_sign": {"agree": 3, "disagree": 0}, "on_each_pair's_order": {"agree": 3, "disagree": 0}}, "r²SCAN against r²SCAN+rVV10": {"on_each_member's_sign": {"agree": 3, "disagree": 0}, "on_each_pair's_order": {"agree": 3, "disagree": 0}, "mean_difference": 0.8, "mean_absolute_difference_as_percent_of_the_mean_size": 3.4, "mean_absolute_difference_in_changes_between_members_as_percent_of_their_mean_size": 15.4}, "PBEsol against r²SCAN+rVV10": {"on_each_member's_sign": {"agree": 3, "disagree": 0}, "on_each_pair's_order": {"agree": 3, "disagree": 0}, "mean_difference": 1.43, "mean_absolute_difference_as_percent_of_the_mean_size": 6.1, "mean_absolute_difference_in_changes_between_members_as_percent_of_their_mean_size": 23.1}, "LDA against r²SCAN+rVV10": {"on_each_member's_sign": {"agree": 3, "disagree": 0}, "on_each_pair's_order": {"agree": 3, "disagree": 0}, "mean_difference": 0.0333, "mean_absolute_difference_as_percent_of_the_mean_size": 1.0, "mean_absolute_difference_in_changes_between_members_as_percent_of_their_mean_size": 46.2}, "HSE06 against r²SCAN+rVV10": {"on_each_member's_sign": {"agree": 3, "disagree": 0}, "on_each_pair's_order": {"agree": 3, "disagree": 0}, "mean_difference": 0.0, "mean_absolute_difference_as_percent_of_the_mean_size": 0.6, "mean_absolute_difference_in_changes_between_members_as_percent_of_their_mean_size": 30.8}}}, {"quantity": "the polar phase's e33, in C/m²", "methods_and_checks": ["DFT, for one domain at 0 K, from structures that the learned potential PET-MAD proposed. Each functional has its own relaxations. Signs are for an axis along the polarisation, as counted from the fluorite structure. This quantity wasn't checked against measurements in HfO2 or ZrO2."], "members": [{"member": "n = 0 (Hf16Zr16O64)", "r²SCAN+rVV10": -1.52, "r²SCAN": -1.37, "PBEsol": -1.44, "LDA": -1.61, "HSE06": -1.35}, {"member": "n = 1 (Hf15Zr15LaGdO63)", "r²SCAN+rVV10": -1.61, "r²SCAN": -1.43, "PBEsol": -1.5, "LDA": -1.71, "HSE06": -1.38}, {"member": "n = 2 (Hf14Zr14La2Gd2O62)", "r²SCAN": -0.83, "PBEsol": -0.9, "LDA": -1.14, "HSE06": -0.75}]}, {"quantity": "the polar phase's d33 with its plane clamped, in pm/V", "methods_and_checks": ["DFT, for one domain at 0 K, from structures that the learned potential PET-MAD proposed. Each functional has its own relaxations. Signs are for an axis along the polarisation, as counted from the fluorite structure. This quantity wasn't checked against measurements in HfO2 or ZrO2."], "members": [{"member": "n = 0 (Hf16Zr16O64)", "r²SCAN+rVV10": -3.88, "r²SCAN": -3.48, "PBEsol": -3.82, "LDA": -4.16, "HSE06": -3.32}, {"member": "n = 1 (Hf15Zr15LaGdO63)", "r²SCAN+rVV10": -4.49, "r²SCAN": -3.95, "PBEsol": -4.32, "LDA": -4.78, "HSE06": -3.67}, {"member": "n = 2 (Hf14Zr14La2Gd2O62)", "r²SCAN": -2.18, "PBEsol": -2.49, "LDA": -3.06, "HSE06": -1.91}]}, {"quantity": "the tetragonal phase's mean static permittivity", "methods_and_checks": ["DFT, for one domain at 0 K, from structures that the learned potential PET-MAD proposed. Each functional has its own relaxations. Against measurements, the static permittivity of stress-free cells in r²SCAN+rVV10 had errors of −31 to +145% (8 values) in HfO2 and its alloys and −11 to +27% (6 values) in ZrO2 and its alloys."], "members": [{"member": "n = 0 (Hf16Zr16O64)", "r²SCAN+rVV10": 60.2, "r²SCAN": 77.3, "PBEsol": 63.4, "LDA": 46.2, "HSE06": 62.9}, {"member": "n = 1 (Hf15Zr15LaGdO63)", "note": "In every method the tetragonal cell has distorted with the cell's own period, and only 50 to 57% of the Hf and Zr that could have eight bonds keep them. That can halve its permittivity. In r²SCAN+rVV10 the tetragonal cell would deform if it were wholly free, so its permittivity is only that of a held cell. The other methods weren't tested for that. The tetragonal phase's ions don't respond linearly to fields of ±1 MV/cm in r²SCAN+rVV10, so its linear values may hold only for much smaller ones.", "PBEsol": 36.6, "LDA": 33.4, "HSE06": 37.2}, {"member": "n = 2 (Hf14Zr14La2Gd2O62)", "note": "In every method the tetragonal cell has distorted with the cell's own period, and only 43 to 76% of the Hf and Zr that could have eight bonds keep them. That can halve its permittivity.", "r²SCAN": 39.3, "PBEsol": 39.2, "LDA": 34.5, "HSE06": 37.4}]}, {"quantity": "the monoclinic phase's mean static permittivity", "methods_and_checks": ["DFT, for one domain at 0 K, from structures that the learned potential PET-MAD proposed. Each functional has its own relaxations. Against measurements, the static permittivity of stress-free cells in r²SCAN+rVV10 had errors of −31 to +145% (8 values) in HfO2 and its alloys and −11 to +27% (6 values) in ZrO2 and its alloys."], "members": [{"member": "n = 0 (Hf16Zr16O64)", "r²SCAN+rVV10": 18.5, "r²SCAN": 18.8, "PBEsol": 19.4, "LDA": 18.5, "HSE06": 18.1}, {"member": "n = 1 (Hf15Zr15LaGdO63)", "r²SCAN+rVV10": 18.9, "r²SCAN": 19.4, "PBEsol": 19.9, "LDA": 18.8, "HSE06": 18.7}, {"member": "n = 2 (Hf14Zr14La2Gd2O62)", "r²SCAN+rVV10": 19.6, "r²SCAN": 20.2, "PBEsol": 20.6, "LDA": 19.4, "HSE06": 19.5}], "agreement": {"margin": 0.2, "all methods": {"on_each_member's_sign": {"agree": 3, "disagree": 0}, "on_each_pair's_order": {"agree": 3, "disagree": 0}}, "r²SCAN against r²SCAN+rVV10": {"on_each_member's_sign": {"agree": 3, "disagree": 0}, "on_each_pair's_order": {"agree": 3, "disagree": 0}, "mean_difference": 0.467, "mean_absolute_difference_as_percent_of_the_mean_size": 2.5, "mean_absolute_difference_in_changes_between_members_as_percent_of_their_mean_size": 27.3}, "PBEsol against r²SCAN+rVV10": {"on_each_member's_sign": {"agree": 3, "disagree": 0}, "on_each_pair's_order": {"agree": 3, "disagree": 0}, "mean_difference": 0.967, "mean_absolute_difference_as_percent_of_the_mean_size": 5.1, "mean_absolute_difference_in_changes_between_members_as_percent_of_their_mean_size": 9.1}, "LDA against r²SCAN+rVV10": {"on_each_member's_sign": {"agree": 3, "disagree": 0}, "on_each_pair's_order": {"agree": 3, "disagree": 0}, "mean_difference": -0.1, "mean_absolute_difference_as_percent_of_the_mean_size": 0.5, "mean_absolute_difference_in_changes_between_members_as_percent_of_their_mean_size": 18.2}, "HSE06 against r²SCAN+rVV10": {"on_each_member's_sign": {"agree": 3, "disagree": 0}, "on_each_pair's_order": {"agree": 3, "disagree": 0}, "mean_difference": -0.233, "mean_absolute_difference_as_percent_of_the_mean_size": 1.2, "mean_absolute_difference_in_changes_between_members_as_percent_of_their_mean_size": 27.3}}}]}